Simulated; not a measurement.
{"formula": "ScZrRuRh", "space_group": "P4mm", "property": "plasma frequency and Fermi velocity", "method": {"name": "r²SCAN", "program": "The DFT code and BoltzTraP2 26.3.1", "known_error": "In our tests on 28 metals, its plasma frequencies missed the measured ones by 13% in the median and were mostly too high, most of all in the magnets Fe and FeSn, at 1.7 and 2.6 times the measured."}, "notes": ["BoltzTraP2 interpolated the bands from 4575 irreducible k-points. The sums over the Fermi surface are at 300 K, without spin–orbit coupling. The plasma frequency is Drude's, unscreened. All electrons are taken to have one mean free path λ, which isn't calculated. Correlations that make electrons heavier are left out."], "structure": {"cell": {"a": 3.249, "c": 6.443}, "sites": [["Sc", "1a", 0, 0, 0], ["Zr", "1a", 0, 0, 0.4931], ["Ru", "1b", 0.5, 0.5, 0.2512], ["Rh", "1b", 0.5, 0.5, 0.7463]], "relaxed_in": "r²SCAN", "starting_structure": "a calculated one from the Alexandria database"}, "values": {"plasma_frequency_eV": 3.6, "rms_fermi_velocity_1e5_m_per_s": 5.19, "resistivity_times_mean_free_path_1e-16_ohm_m2": 21.2, "lowest_plasma_frequency_eV": 3.02, "highest_plasma_frequency_eV": 3.86, "resistivity_times_mean_free_path_along_best_axis_1e-16_ohm_m2": 18.0, "resistivity_times_mean_free_path_along_worst_axis_1e-16_ohm_m2": 33.1}, "ground_state": {"method": "r²SCAN", "program": "dft", "energy_above_hull_meV_per_atom": 29, "magnetic_order": "none"}, "notes_on_the_results": {"notes": ["The plasma frequency is 3.86 eV in the ab plane and 3.02 along c, with a root mean square of 3.60. On their own k-mesh, these sums have 0.31 states per eV and atom at the Fermi level.", "The resistivity times λ is 18.0 × 10⁻¹⁶ Ω m² in the ab plane and 33.1 along c, with a harmonic mean of 21.2."]}, "run_times": {"this_property": ["r²SCAN single point with band energies, 7 runs (4 atoms, 648 k-points): from 11 s (bands at 108 k-points) to 22 s (bands at 664 k-points) on 4 vCPUs (AMD EPYC), summing to 1.9 min.", "r²SCAN single point with band energies, 3 runs (4 atoms, 648 k-points): from 13 s (bands at 1,695 k-points) to 17 s (bands at 2,288 k-points) on 16 vCPUs (AMD EPYC), summing to 46 s.", "BoltzTraP2, band interpolation and Boltzmann transport, 4 runs (4 atoms, 5 bands): from 6 s (256 irreducible k-points) to 29 s (1,695 irreducible k-points) on 4 vCPUs (AMD EPYC), summing to 60 s.", "BoltzTraP2, band interpolation and Boltzmann transport (4 atoms, 5 bands, 4,575 irreducible k-points): 1.8 min on 32 vCPUs (AMD EPYC).", "Together these used 81 vCPU-minutes."]}}